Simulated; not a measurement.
{"material": "amorphous Lu₀.₆Si₀.₄O₁.₇ on 4H-SiC", "family": "amorphous insulators on GaN and silicon carbide", "design": {"channel": "4H-SiC", "host": "Lu", "guest": "Si", "share": 0.4, "nitrogen": 0}, "what": "one cell of amorphous Lu₀.₆Si₀.₄O₁.₇", "formula": "Lu24O68Si16", "method": "Quenched from the melt with the learned potential PET-MAD, which also gave the vibrations, and relaxed with its cell in r²SCAN (our DFT code). The gap with vibrations is from one snapshot, so its difference from the gap at rest is noisy. A gap is at Γ. It passes over one filled level for every 20 anions, and up to as many empty ones that are spread over fewer than ten atoms. The optical permittivity is from r²SCAN in VASP.", "check_against_measurements": {"summary": "Barriers for holes were compared with 18 photoemission values from three groups, mostly of simple oxides on GaN. A change of insulator within one group's values was 0.63 eV off, against 1.03 eV for predicting no change, but among the metal oxides alone it was hardly better than predicting no change. Barriers for electrons failed the same check (1.6 eV off, no better than no change), and oxynitrides, the interface's own dipole and the other properties are unchecked.", "properties": {"barrier for holes": {"bar": "missed, with an error in a change of 0.63 eV, where 0.5 was allowed and predicting no change gives 1.03", "least_change_taken_as_resolved": "0.65 eV"}}, "failed": {"barrier for electrons": "an error in a change of 1.63 eV, against a bar of 0.50 and 1.60 for predicting no change"}}, "known_limit": "Against 12 measured cases on GaN and SiC, ten of this method's conduction edges were within about 0.8 eV, as often high as low. MgO's was about 3 eV too low, and that of an oxide of Al and Ti 1.5 eV too high. So a change in the barrier for electrons between insulators was no better than predicting none.", "caveats": ["By our own rule, a cell is partly crystallised if its cations' strongest Bragg peak is over half a perfect crystal's. Glassy ones have 0.15 to 0.4 of it, and some lie between.", "The hybrid's gaps of these glasses can miss those of real films by about 2 eV either way. Silica's is 9.9 eV against a measured 8.9 (Afanas'ev and Stesmans, 2000), and MgO's barriers on GaN are 2.3 eV for holes and 0.1 for electrons, against a measured 1.2 and 2.8 (Supardan and colleagues, 2019)."], "quench_ps": 14.1, "partly_crystallised": false, "density_g_cm3": 6.512, "optical_permittivity_zz": 3.046, "gap_ev": {"r2scan": 4.742, "hse06": 5.894, "dielectric_dependent_pbe0": 7.402, "dielectric_dependent_pbe0_with_vibrations": 7.072}, "cations": {"Lu": {"anions_around": 6.458, "median_bond_angstrom": 2.258}, "Si": {"anions_around": 4.0, "median_bond_angstrom": 1.627}}, "largest_force_left_ev_angstrom": 0.021, "structure_from_learned_potential": {"lattice_angstrom": [[11.359, 0.0, 0.0], [0.0, 11.359, 0.0], [0.0, 0.0, 11.359]], "sites_fractional": [["Lu", 0.717, 0.6869, 0.592], ["O", 0.6116, 0.1542, 0.8871], ["O", 0.8887, 0.6047, 0.6332], ["Lu", 0.2585, 0.2678, 0.9956], ["Si", 0.4482, 0.1216, 0.442], ["O", 0.7196, 0.5432, 0.1361], ["O", 0.3649, 0.7809, 0.9582], ["Si", 0.5864, 0.7413, 0.366], ["O", 0.06, 0.4436, 0.2297], ["O", 0.0172, 0.7192, 0.2626], ["O", 0.2703, 0.6802, 0.6218], ["O", 0.0255, 0.2305, 0.1745], ["O", 0.3701, 0.4078, 0.672], ["O", 0.9196, 0.1172, 0.6896], ["Si", 0.9593, 0.3586, 0.1614], ["Lu", 0.0485, 0.4465, 0.8728], ["Si", 0.4344, 0.3156, 0.7685], ["O", 0.9339, 0.4189, 0.0351], ["Lu", 0.5103, 0.0698, 0.748], ["Lu", 0.1914, 0.2198, 0.2932], ["O", 0.5972, 0.896, 0.1225], ["Lu", 0.4125, 0.5108, 0.2596], ["Lu", 0.6919, 0.2079, 0.2911], ["Si", 0.33, 0.8967, 0.886], ["O", 0.3137, 0.097, 0.394], ["O", 0.3049, 0.1503, 0.1439], ["O", 0.9374, 0.992, 0.9023], ["Si", 0.9574, 0.7765, 0.1477], ["O", 0.9919, 0.7552, 0.4842], ["O", 0.1713, 0.438, 0.0213], ["O", 0.1837, 0.9117, 0.884], ["O", 0.5358, 0.087, 0.3316], ["Lu", 0.0863, 0.0791, 0.8222], ["Lu", 0.3741, 0.8279, 0.5846], ["O", 0.4591, 0.2551, 0.4765], ["Si", 0.7187, 0.9037, 0.1978], ["O", 0.6738, 0.637, 0.4101], ["O", 0.8815, 0.374, 0.6252], ["O", 0.1171, 0.1166, 0.0015], ["Si", 0.6089, 0.4548, 0.1061], ["Lu", 0.8107, 0.588, 0.9753], ["O", 0.817, 0.8041, 0.165], ["Lu", 0.003, 0.8016, 0.8861], ["Lu", 0.0827, 0.6558, 0.6537], ["Si", 0.6683, 0.2233, 0.9967], ["Si", 0.2631, 0.9666, 0.3403], ["O", 0.3728, 0.0078, 0.971], ["Lu", 0.2785, 0.5158, 0.5362], ["O", 0.6407, 0.6962, 0.9528], ["O", 0.2635, 0.8784, 0.4481], ["Si", 0.1861, 0.4733, 0.1601], ["Lu", 0.0167, 0.4085, 0.4895], ["Lu", 0.2078, 0.9826, 0.0917], ["O", 0.027, 0.8922, 0.0997], ["Lu", 0.5473, 0.4027, 0.551], ["O", 0.7563, 0.1076, 0.4321], ["O", 0.6811, 0.0777, 0.6598], ["O", 0.7847, 0.0294, 0.197], ["O", 0.9097, 0.5502, 0.389], ["O", 0.1379, 0.109, 0.6325], ["O", 0.4754, 0.0262, 0.5485], ["O", 0.8552, 0.4784, 0.8276], ["O", 0.3854, 0.9161, 0.755], ["O", 0.0694, 0.6314, 0.8334], ["O", 0.4057, 0.3371, 0.9043], ["O", 0.4365, 0.5156, 0.4445], ["O", 0.0116, 0.8394, 0.6908], ["O", 0.6073, 0.1786, 0.1175], ["O", 0.493, 0.5333, 0.0822], ["O", 0.192, 0.3347, 0.4623], ["Si", 0.8258, 0.4877, 0.689], ["O", 0.8207, 0.7488, 0.8445], ["O", 0.84, 0.3392, 0.2401], ["Si", 0.9453, 0.8632, 0.5661], ["Si", 0.6793, 0.784, 0.8442], ["O", 0.8026, 0.8578, 0.5692], ["O", 0.5016, 0.6951, 0.2637], ["O", 0.5842, 0.3947, 0.2356], ["O", 0.3435, 0.925, 0.2272], ["O", 0.672, 0.8571, 0.33], ["O", 0.1152, 0.4566, 0.652], ["O", 0.3631, 0.1896, 0.7383], ["O", 0.6977, 0.3442, 0.4451], ["O", 0.6884, 0.5058, 0.6499], ["O", 0.5632, 0.2964, 0.7105], ["O", 0.6547, 0.3678, 0.0015], ["Lu", 0.7476, 0.4863, 0.3215], ["Lu", 0.6606, 0.9708, 0.5003], ["O", 0.8066, 0.1806, 0.9854], ["O", 0.9865, 0.9844, 0.5061], ["O", 0.2523, 0.5907, 0.1981], ["O", 0.1198, 0.5802, 0.4448], ["Lu", 0.2154, 0.2799, 0.6522], ["O", 0.1458, 0.022, 0.2773], ["Lu", 0.779, 0.06, 0.8262], ["Lu", 0.4998, 0.7276, 0.0692], ["Si", 0.0083, 0.1076, 0.5732], ["Lu", 0.4707, 0.0492, 0.1413], ["O", 0.279, 0.3696, 0.206], ["O", 0.9584, 0.6845, 0.0398], ["O", 0.6109, 0.7496, 0.7243], ["O", 0.9771, 0.2169, 0.4886], ["Lu", 0.7806, 0.2216, 0.5728], ["O", 0.136, 0.2745, 0.829], ["O", 0.6585, 0.9238, 0.862], ["Si", 0.0107, 0.6514, 0.3864], ["Lu", 0.9391, 0.0786, 0.0815], ["O", 0.5389, 0.7934, 0.4912]]}, "structure_after_r2scan": {"lattice_angstrom": [[11.378, -0.212, -0.158], [-0.212, 11.421, 0.145], [-0.158, 0.145, 11.266]], "sites_fractional": [["Lu", 0.7162, 0.6895, 0.6022], ["O", 0.6054, 0.1419, 0.8826], ["O", 0.8959, 0.6073, 0.6236], ["Lu", 0.2499, 0.2716, 0.0097], ["Si", 0.4486, 0.1122, 0.4525], ["O", 0.7202, 0.5341, 0.1314], ["O", 0.3711, 0.7772, 0.9445], ["Si", 0.5925, 0.7379, 0.3662], ["O", 0.0618, 0.4417, 0.2356], ["O", 0.0186, 0.7176, 0.2505], ["O", 0.2811, 0.6784, 0.6292], ["O", 0.0214, 0.2331, 0.1709], ["O", 0.3662, 0.4175, 0.6802], ["O", 0.9244, 0.1157, 0.6793], ["Si", 0.9572, 0.36, 0.1633], ["Lu", 0.0509, 0.4499, 0.8699], ["Si", 0.4226, 0.3324, 0.7895], ["O", 0.9305, 0.4239, 0.0362], ["Lu", 0.5001, 0.1076, 0.7218], ["Lu", 0.1885, 0.2145, 0.3012], ["O", 0.5912, 0.8943, 0.1187], ["Lu", 0.42, 0.5039, 0.2588], ["Lu", 0.6931, 0.2084, 0.2837], ["Si", 0.328, 0.9, 0.8901], ["O", 0.312, 0.0967, 0.4067], ["O", 0.3029, 0.1492, 0.1545], ["O", 0.9374, 0.9951, 0.8943], ["Si", 0.9448, 0.7791, 0.143], ["O", 0.9896, 0.7622, 0.4711], ["O", 0.1669, 0.444, 0.0254], ["O", 0.1804, 0.9086, 0.8867], ["O", 0.5306, 0.1032, 0.3376], ["Lu", 0.0907, 0.0797, 0.8235], ["Lu", 0.3942, 0.8255, 0.6043], ["O", 0.4662, 0.224, 0.5332], ["Si", 0.715, 0.9042, 0.1943], ["O", 0.6874, 0.6417, 0.41], ["O", 0.8849, 0.3798, 0.6032], ["O", 0.1185, 0.1151, 0.0056], ["Si", 0.6058, 0.4471, 0.0999], ["Lu", 0.8066, 0.5706, 0.9634], ["O", 0.8088, 0.8025, 0.1733], ["Lu", 0.9951, 0.8014, 0.8745], ["Lu", 0.0913, 0.6604, 0.6495], ["Si", 0.6638, 0.2174, 0.9893], ["Si", 0.2597, 0.9626, 0.3571], ["O", 0.3628, 0.9979, 0.9911], ["Lu", 0.2862, 0.5237, 0.5341], ["O", 0.643, 0.6877, 0.9491], ["O", 0.2672, 0.8759, 0.4686], ["Si", 0.1865, 0.4731, 0.165], ["Lu", 0.0255, 0.414, 0.4744], ["Lu", 0.201, 0.9787, 0.1028], ["O", 0.0151, 0.8977, 0.0997], ["Lu", 0.5502, 0.3936, 0.5624], ["O", 0.7624, 0.1027, 0.4216], ["O", 0.681, 0.0937, 0.6514], ["O", 0.7842, 0.0292, 0.1892], ["O", 0.913, 0.5503, 0.3803], ["O", 0.1435, 0.1135, 0.6331], ["O", 0.4806, 0.0037, 0.5452], ["O", 0.8628, 0.4658, 0.8155], ["O", 0.3847, 0.9384, 0.7622], ["O", 0.0676, 0.6362, 0.8315], ["O", 0.3953, 0.3553, 0.9239], ["O", 0.4449, 0.5007, 0.4461], ["O", 0.0165, 0.8393, 0.6828], ["O", 0.6051, 0.1726, 0.1125], ["O", 0.4935, 0.5282, 0.0785], ["O", 0.2011, 0.3429, 0.461], ["Si", 0.8354, 0.4868, 0.6751], ["O", 0.8099, 0.7255, 0.8122], ["O", 0.842, 0.3415, 0.2462], ["Si", 0.9489, 0.8645, 0.5567], ["Si", 0.6795, 0.7774, 0.8392], ["O", 0.8065, 0.8591, 0.5662], ["O", 0.5092, 0.6868, 0.2611], ["O", 0.582, 0.3845, 0.2306], ["O", 0.3387, 0.9257, 0.245], ["O", 0.667, 0.8637, 0.3293], ["O", 0.1175, 0.4627, 0.6473], ["O", 0.3482, 0.2054, 0.7633], ["O", 0.688, 0.3375, 0.4428], ["O", 0.6946, 0.503, 0.6453], ["O", 0.5517, 0.3122, 0.7398], ["O", 0.6503, 0.3627, 0.995], ["Lu", 0.744, 0.4868, 0.3232], ["Lu", 0.6654, 0.9683, 0.5004], ["O", 0.8027, 0.1827, 0.9795], ["O", 0.9916, 0.9879, 0.4981], ["O", 0.2602, 0.5866, 0.2055], ["O", 0.1227, 0.5929, 0.4431], ["Lu", 0.2091, 0.2909, 0.6578], ["O", 0.143, 0.0161, 0.2897], ["Lu", 0.7767, 0.0634, 0.8202], ["Lu", 0.5033, 0.7223, 0.0612], ["Si", 0.0154, 0.1082, 0.5678], ["Lu", 0.4641, 0.0455, 0.1494], ["O", 0.2749, 0.365, 0.2056], ["O", 0.9359, 0.6941, 0.0303], ["O", 0.5957, 0.7605, 0.7203], ["O", 0.9897, 0.2191, 0.4796], ["Lu", 0.7946, 0.2189, 0.5569], ["O", 0.127, 0.2794, 0.8325], ["O", 0.6884, 0.9124, 0.8711], ["Si", 0.0111, 0.657, 0.3803], ["Lu", 0.9362, 0.0798, 0.0757], ["O", 0.5449, 0.7809, 0.4919]]}, "run_times": ["r²SCAN and HSE06 on the channel's crystal in our DFT code (8 atoms): 8 s on 16 vCPUs (Intel Xeon).", "melt, quench and vibrations of the glass with PET-MAD, 6 runs (108 atoms): 1,813 to 1,977 s each on 4 vCPUs (AMD EPYC, Intel Xeon).", "r²SCAN relaxation of the glass in our DFT code, 6 runs (108 atoms): 291 to 791 s each on 16 vCPUs (AMD EPYC).", "levels of the glass in our DFT code, once with HSE06 and twice with dielectric-dependent PBE0, 6 runs (108 atoms): 370 to 721 s each on 16 vCPUs (AMD EPYC, Intel Xeon).", "melt and quench of the insulator on the channel with PET-MAD, 10 runs (280 atoms): 692 to 1,632 s each on 16 vCPUs (AMD EPYC, Intel Xeon).", "r²SCAN relaxation of the stack in our DFT code, 10 runs (376 atoms): 277 to 539 s each on 16 vCPUs (AMD EPYC, Intel Xeon)."]}